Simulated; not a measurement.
{"material": "amorphous SiO₂/largely crystalline HfO₂ with an oxide layer of 75% Ba and 25% Eu", "family": "dipole layers between amorphous silica and largely crystalline hafnia", "design": {"dopant": "Eu", "codopant": "Ba", "share": 75}, "added_cations_1e14_per_cm2": {"Ba": 5.44, "Eu": 1.81}, "method": "Learned potentials made this structure. NEP89 quenched the two films, and PET-MAD relaxed them, and then, with every mass set to 25 u, melted the middle of the stack at 5000 K, held it at 3200 K for 4.5 ps, cooled it to 1400 K in 9 ps and then to 100 K, and relaxed it. r²SCAN in VASP at 420 eV (PAW, Γ point, dipole correction) then relaxed it for up to 12 steps, towards 0.12 eV/Å. Atoms tagged 0 stayed where the potentials put them, and those tagged 2 moved as one body. A threshold shift is the vacuum step of a blank, which is the same stack with a layer of HfO₂, less this stack's. The learned potential is poor for open 4f shells, so it melted Y in place of Eu, and only the DFT relaxation tells the two apart. There Eu is trivalent, with its 4f electrons held in the core, so their levels are left out of the gap. Our DFT code has no PAW file of Eu, Gd or Yb with 4f in the core, so VASP calculated these cells. The undoped ones are our DFT code's.", "check_against_measurements": "This method missed its check: for six elements, differences between mean shifts were 0.32 V off, where 0.25 was allowed and predicting no change gives 0.44. That supports a large change's direction, and not its size. The other quantities are unchecked. No measured shift was compared for Ba. No measured shift was compared for Eu.", "limits": "There is no silicon channel, gate metal or fixed charge, and the layer was put at the interface by hand. The potentials have no explicit long-range electrostatics. PET-MAD's energies favour large dipoles more than r²SCAN's do, so it probably exaggerates differences between layers. The slab's free faces can set its gap. The melt's height is fixed by an assumed volume for each oxide, which the added thickness mostly repeats.", "note": "This is one small glass. Its step scatters from glass to glass by 0.6 to 1.2 V, depending on the layer, so only the mean of many is a prediction. A state's shares are of its weight inside VASP's PAW spheres, and another division would give other shares.", "zero_of_the_shifts": "The blank only adds HfO₂ to HfO₂, which should shift nothing, yet its vacuum step lies 0.26 ± 0.05 V from that of the stack with no layer, for an unknown cause. So the zero of these shifts is unsure by about that much, and those from the blank were mostly more negative than the measured ones.", "threshold_shift_of_all_cells_V": {"mean": -1.198, "standard_error": 0.086, "cells": 127, "mean_from_the_stack_with_no_layer": -0.934}, "r2SCAN": {"vacuum_step_hafnia_less_silica_eV": -1.242, "slab_gap_eV": 3.734, "highest_filled_state_shares": {"O": 0.98, "Si": 0.01, "Hf": 0.0, "Ba": 0.01, "Eu": 0.0}, "lowest_empty_state_shares": {"O": 0.13, "Si": 0.0, "Hf": 0.87, "Ba": 0.0, "Eu": 0.0}, "threshold_shift_V": 0.235, "largest_force_left_eV_per_angstrom": 0.197, "dopants": {"Ba": {"effective_coordination_number": 6.12, "oxygen_bond_angstrom": 2.73, "share_of_its_oxygens_on_Si": 0.64, "share_of_its_oxygens_on_Hf": 0.43}, "Eu": {"effective_coordination_number": 5.37, "oxygen_bond_angstrom": 2.282, "share_of_its_oxygens_on_Si": 0.36, "share_of_its_oxygens_on_Hf": 0.73}}, "Si_O_Si_bridges": 42, "oxygens_on_one_Si": 12, "O_O_bonds": 0}, "structure_from_the_learned_potentials": {"cell_angstrom": [10.5, 10.5, 30.0], "elements": "O Si O Si O O O O O O Si O Si O O O O Si O Si O O O Si O O Si O O O O Si Si Si O O Si O Si O O O O O O O Si Si Si O Si O Si Si O Si O O O O Si O Si Si O O O O O O Si O O Hf O O Hf Hf Hf Hf O Hf O O Hf O Hf Hf Hf Hf O Hf O O O Hf O O Hf Hf O O O O O O O O O O O Hf Hf O O O O O Hf O Hf Hf O Hf Hf O O O Hf O O O O O O O Hf O O O O O O O O Ba Ba O Ba Eu Eu O O Ba O O O Ba O Ba O", "tags": "01110011101001001010010001100110000011100011000111010000011110111111101121121222211212222111122112211222212212121121222121121112222112111112121111111111111111111", "positions_angstrom": [[3.092, 1.121, 7.809], [2.214, 9.511, 11.225], [5.453, 6.057, 9.664], [7.199, 8.46, 11.362], [2.183, 6.984, 6.017], [3.866, 6.94, 8.058], [1.574, 2.206, 9.782], [2.631, 7.91, 11.183], [0.937, 4.297, 14.772], [9.058, 6.115, 8.727], [1.279, 5.876, 14.493], [5.565, 9.463, 7.65], [1.804, 0.98, 8.774], [0.366, 6.363, 10.763], [3.583, 2.873, 5.995], [0.832, 9.074, 6.656], [9.77, 3.324, 10.341], [8.568, 6.41, 7.216], [2.075, 10.142, 9.717], [7.041, 9.083, 8.212], [3.903, 4.361, 8.292], [7.25, 6.968, 16.333], [1.005, 6.893, 8.329], [4.42, 4.039, 6.777], [9.868, 6.897, 6.327], [8.593, 9.249, 11.809], [7.492, 2.058, 12.8], [9.535, 0.22, 5.648], [8.294, 2.97, 8.277], [0.686, 9.375, 11.848], [6.186, 8.613, 12.546], [8.001, 0.454, 6.181], [0.483, 0.132, 6.383], [3.167, 1.306, 6.203], [6.786, 10.088, 5.443], [8.024, 4.979, 6.594], [1.927, 6.459, 11.314], [7.399, 4.451, 10.337], [5.568, 4.422, 13.402], [7.524, 7.674, 7.458], [7.779, 2.079, 6.002], [0.487, 0.898, 7.829], [6.943, 8.955, 9.816], [5.995, 5.583, 14.498], [7.997, 10.326, 7.71], [5.934, 3.531, 6.984], [3.774, 6.914, 6.414], [8.205, 3.103, 9.938], [0.321, 2.141, 10.83], [3.155, 10.217, 12.265], [7.532, 3.424, 6.926], [1.715, 5.991, 12.846], [3.947, 5.738, 9.165], [5.308, 9.598, 6.053], [4.627, 8.132, 5.702], [0.841, 7.464, 6.805], [4.285, 0.281, 5.636], [7.666, 2.065, 11.096], [10.006, 0.713, 10.525], [9.878, 8.56, 9.665], [9.893, 9.646, 10.92], [4.343, 5.45, 5.95], [10.272, 6.998, 9.388], [6.446, 5.65, 10.838], [7.52, 6.818, 11.224], [6.932, 3.595, 13.103], [2.492, 6.507, 15.314], [2.869, 5.556, 10.359], [8.914, 2.175, 13.642], [1.712, 0.873, 5.571], [6.841, 5.445, 15.874], [5.41, 5.3, 12.037], [3.772, 3.172, 22.551], [6.696, 8.359, 18.239], [0.983, 1.957, 16.607], [8.972, 8.418, 24.505], [9.36, 6.631, 16.54], [10.269, 3.167, 24.133], [2.358, 8.42, 23.032], [5.021, 3.168, 24.135], [6.493, 10.168, 22.743], [4.481, 10.466, 17.147], [6.012, 9.26, 16.582], [9.022, 6.667, 22.547], [9.116, 10.015, 20.355], [8.972, 1.42, 24.505], [10.269, 6.667, 24.133], [10.27, 10.166, 24.134], [7.606, 1.418, 23.03], [1.259, 4.853, 19.228], [5.101, 9.543, 18.974], [3.834, 3.044, 20.468], [5.06, 1.518, 20.26], [9.021, 10.166, 22.548], [3.723, 8.42, 24.509], [1.313, 1.594, 18.477], [2.5, 4.907, 20.945], [3.723, 4.924, 24.509], [2.357, 4.921, 23.034], [3.841, 6.558, 20.326], [4.934, 4.699, 20.286], [0.914, 4.918, 24.555], [3.723, 1.421, 24.508], [8.973, 4.919, 24.506], [1.244, 6.67, 22.744], [3.375, 10.176, 15.606], [9.023, 3.168, 22.547], [6.166, 8.417, 24.553], [3.038, 8.44, 20.772], [6.494, 3.167, 22.744], [0.211, 5.752, 17.737], [5.02, 10.167, 24.134], [7.258, 1.444, 18.129], [5.467, 7.023, 19.179], [6.165, 1.417, 24.556], [7.809, 8.402, 20.924], [1.244, 3.168, 22.746], [1.244, 10.17, 22.745], [7.607, 4.918, 23.03], [7.766, 10.042, 18.797], [2.356, 1.419, 23.034], [9.122, 6.823, 20.468], [8.33, 4.749, 15.73], [7.606, 8.418, 23.03], [3.853, 10.347, 20.366], [0.122, 3.053, 19.246], [8.307, 1.425, 20.808], [3.772, 10.169, 22.55], [5.02, 6.667, 24.133], [6.493, 6.667, 22.743], [3.773, 6.67, 22.549], [10.304, 5.16, 20.552], [9.597, 8.49, 16.737], [0.915, 8.418, 24.557], [2.876, 0.208, 18.522], [2.491, 1.408, 20.889], [9.045, 3.329, 20.452], [5.918, 4.747, 16.98], [2.664, 3.282, 18.766], [0.915, 1.417, 24.557], [0.018, 0.273, 19.152], [6.165, 4.916, 24.555], [5.478, 1.642, 17.292], [8.349, 1.463, 16.578], [2.664, 6.293, 18.769], [4.127, 8.313, 13.905], [9.536, 4.727, 12.642], [7.803, 3.228, 18.851], [3.447, 4.34, 16.342], [6.594, 5.097, 19.03], [9.702, 2.857, 15.606], [7.814, 4.944, 20.916], [6.592, 0.904, 13.351], [7.925, 9.787, 14.669], [10.334, 8.314, 20.18], [10.322, 6.602, 14.699], [8.147, 6.757, 18.685], [1.343, 8.492, 17.956], [4.307, 3.641, 13.935], [2.682, 1.65, 13.782], [0.796, 2.487, 12.284]]}, "structure_after_r2SCAN": {"cell_angstrom": [10.5, 10.5, 30.0], "elements": "O Si O Si O O O O O O Si O Si O O O O Si O Si O O O Si O O Si O O O O Si Si Si O O Si O Si O O O O O O O Si Si Si O Si O Si Si O Si O O O O Si O Si Si O O O O O O Si O O Hf O O Hf Hf Hf Hf O Hf O O Hf O Hf Hf Hf Hf O Hf O O O Hf O O Hf Hf O O O O O O O O O O O Hf Hf O O O O O Hf O Hf Hf O Hf Hf O O O Hf O O O O O O O Hf O O O O O O O O Ba Ba O Ba Eu Eu O O Ba O O O Ba O Ba O", "tags": "01110011101001001010010001100110000011100011000111010000011110111111101121121222211212222111122112211222212212121121222121121112222112111112121111111111111111111", "positions_angstrom": [[3.092, 1.121, 7.809], [2.296, 9.48, 11.125], [5.485, 6.07, 9.583], [7.29, 8.474, 11.34], [2.183, 6.984, 6.017], [3.866, 6.94, 8.058], [1.588, 2.18, 9.821], [2.706, 7.892, 11.008], [1.12, 4.456, 14.725], [9.058, 6.115, 8.727], [1.423, 6.024, 14.416], [5.565, 9.463, 7.65], [1.804, 0.98, 8.774], [0.39, 6.388, 10.753], [3.583, 2.873, 5.995], [0.832, 9.074, 6.656], [9.782, 3.302, 10.418], [8.568, 6.41, 7.216], [2.071, 10.108, 9.638], [7.041, 9.083, 8.212], [3.903, 4.361, 8.292], [7.428, 6.917, 16.313], [1.005, 6.893, 8.329], [4.42, 4.039, 6.777], [9.868, 6.897, 6.327], [8.69, 9.23, 11.797], [7.454, 2.08, 12.678], [9.535, 0.22, 5.648], [8.294, 2.97, 8.277], [0.793, 9.324, 11.806], [6.325, 8.647, 12.555], [8.001, 0.454, 6.181], [0.483, 0.132, 6.383], [3.167, 1.306, 6.203], [6.786, 10.088, 5.443], [8.024, 4.979, 6.594], [1.973, 6.477, 11.25], [7.457, 4.479, 10.278], [5.706, 4.529, 13.289], [7.524, 7.674, 7.458], [7.779, 2.079, 6.002], [0.487, 0.898, 7.829], [6.975, 8.974, 9.815], [6.223, 5.693, 14.335], [7.997, 10.326, 7.71], [5.934, 3.531, 6.984], [3.774, 6.914, 6.414], [8.234, 3.102, 9.92], [0.362, 2.141, 10.915], [3.301, 10.181, 12.104], [7.532, 3.424, 6.926], [1.846, 6.082, 12.791], [3.947, 5.738, 9.165], [5.308, 9.598, 6.053], [4.627, 8.132, 5.702], [0.841, 7.464, 6.805], [4.285, 0.281, 5.636], [7.6, 2.042, 10.987], [10.057, 0.715, 10.592], [9.907, 8.577, 9.636], [9.985, 9.636, 10.91], [4.343, 5.45, 5.95], [10.273, 7.006, 9.377], [6.513, 5.691, 10.733], [7.599, 6.839, 11.155], [7.043, 3.667, 12.977], [2.633, 6.691, 15.222], [2.884, 5.5, 10.348], [8.9, 2.053, 13.466], [1.712, 0.873, 5.571], [7.09, 5.441, 15.687], [5.474, 5.378, 11.933], [4.212, 3.488, 22.294], [7.099, 8.653, 18.08], [1.344, 2.059, 16.46], [9.412, 8.735, 24.249], [9.537, 6.796, 16.419], [10.709, 3.484, 23.877], [2.798, 8.736, 22.776], [5.461, 3.484, 23.878], [6.933, 10.484, 22.487], [4.805, 10.598, 16.929], [6.319, 9.365, 16.404], [9.462, 6.983, 22.291], [9.5, 10.311, 20.129], [9.412, 1.737, 24.249], [10.709, 6.983, 23.877], [10.71, 10.483, 23.878], [8.046, 1.734, 22.773], [1.61, 5.156, 19.015], [5.568, 9.907, 18.799], [4.229, 3.383, 20.224], [5.467, 1.891, 19.886], [9.461, 10.483, 22.292], [4.163, 8.737, 24.252], [1.718, 1.858, 18.333], [2.877, 5.214, 20.7], [4.163, 5.241, 24.253], [2.797, 5.237, 22.777], [4.186, 6.882, 20.071], [5.29, 5.048, 20.049], [1.353, 5.234, 24.299], [4.163, 1.737, 24.251], [9.413, 5.236, 24.25], [1.684, 6.986, 22.488], [3.611, 10.23, 15.47], [9.463, 3.484, 22.29], [6.606, 8.733, 24.297], [3.458, 8.77, 20.545], [6.934, 3.484, 22.488], [0.48, 6.082, 17.597], [5.46, 10.483, 23.878], [7.444, 1.696, 18.034], [5.791, 7.373, 18.951], [6.605, 1.734, 24.3], [8.221, 8.693, 20.697], [1.684, 3.484, 22.49], [1.684, 10.486, 22.489], [8.047, 5.234, 22.773], [8.151, 10.341, 18.61], [2.796, 1.736, 22.777], [9.539, 7.115, 20.243], [8.608, 4.841, 15.472], [8.046, 8.735, 22.774], [4.251, 10.657, 20.118], [0.498, 3.349, 19.012], [8.663, 1.723, 20.597], [4.212, 10.485, 22.293], [5.46, 6.983, 23.877], [6.933, 6.984, 22.486], [4.212, 6.987, 22.293], [10.688, 5.444, 20.344], [9.651, 8.676, 16.505], [1.355, 8.734, 24.301], [3.247, 0.421, 18.321], [2.93, 1.733, 20.646], [9.408, 3.618, 20.198], [6.184, 4.649, 16.745], [3.024, 3.575, 18.559], [1.355, 1.734, 24.301], [0.421, 0.573, 18.995], [6.605, 5.233, 24.299], [5.75, 1.779, 16.994], [8.571, 1.652, 16.502], [2.981, 6.618, 18.542], [4.238, 8.339, 13.795], [9.528, 4.916, 12.635], [8.14, 3.468, 18.65], [3.667, 4.496, 16.16], [6.952, 5.406, 18.729], [9.994, 2.833, 15.347], [8.214, 5.246, 20.668], [6.426, 1.041, 13.25], [8.07, 9.991, 14.516], [10.707, 8.614, 19.89], [10.476, 6.765, 14.577], [8.522, 7.08, 18.506], [1.605, 8.772, 17.548], [4.439, 3.782, 13.836], [3.065, 1.654, 13.588], [0.886, 2.476, 12.363]]}, "run_times": ["melt and quench of 2 cells with the learned potential PET-MAD, 64 runs (161 atoms): 1,944 to 5,264 s each on 4 vCPUs (AMD EPYC, Intel Xeon).", "r²SCAN relaxation in VASP, 128 runs (161 atoms): 1,142 to 6,429 s each on 16 vCPUs (AMD EPYC, Intel Xeon).", "HSE06 single point in VASP, 4 runs (161 atoms): 1,401 to 2,580 s each on 16 vCPUs (AMD EPYC)."]}